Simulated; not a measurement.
{"formula": "BaSr3Bi2O", "space_group": "I4mm", "property": "refractive index and optical absorption", "method": {"name": "r²SCAN with spin–orbit coupling, by independent particles, with the shift that would give HSE06's gap without the coupling, and without excitons, local fields or phonons", "program": "dft", "known_error": "In our tests it missed 15 measured gaps of compounds of Tl, Pb or Bi by 0.4 eV on average, mostly too low, and eight refractive indices were 4% too high."}, "notes": ["Each transition is smeared by 0.1 eV, which limits how well an onset is placed.", "The remaining notes are on the crystal's structure and ground state.", "The ground state's two gaps alone don't show whether spin–orbit coupling has inverted the bands.", "Without spin–orbit coupling, the gap in r²SCAN+rVV10 of a compound of Pb, Bi or Po can be far wider than the real one, as it is in PbTe and Bi₂Te₃.", "With spin–orbit coupling a gap in r²SCAN+rVV10 is usually too narrow, unless the bands are inverted, so it needn't be nearer the real one than the gap without."], "caution": "Some of these results are doubtful; see the notes after them.", "values": {"refractive_index_at_long_wavelengths": 2.96, "electronic_permittivity": 8.75, "refractive_index_at_589_nm": 3.4, "refractive_index_at_589_nm_by_polarisation": {"across c": 3.27, "along c": 3.67}, "birefringence_at_long_wavelengths": 0.156, "birefringence_at_589_nm": 0.395, "abbe_number": null, "onset_of_direct_absorption_at_1_per_μm_eV": 0.81, "onset_above_band_gap_eV": 0.08, "onset_of_direct_absorption_at_10_per_μm_eV": 1.89, "direct_absorption_at_589_nm_per_μm": 13, "efficiency_of_an_ideal_solar_cell_0.5_μm_thick_by_direct_absorption_percent": 22.1}, "structure": {"cell": {"a": 5.041, "c": 17.966}, "sites": [["Ba", "2a", 0, 0, 0], ["Sr", "2a", 0, 0, 0.3346], ["Sr", "4b", 0, 0.5, 0.1768], ["Bi", "2a", 0, 0, 0.5391], ["Bi", "2a", 0, 0, 0.8094], ["O", "2a", 0, 0, 0.1913]], "relaxed_in": "r²SCAN+rVV10", "starting_structure": "a calculated one, made by putting other elements into a structure from the Materials Project or the Crystallography Open Database and relaxing it with the learned potential PET-OMat"}, "ground_state": {"method": "r²SCAN+rVV10", "program": "dft", "energy_above_hull_meV_per_atom": 0, "magnetic_order": "none"}, "notes_on_the_results": {"notes": ["Every transition is moved up by 0.19 eV, which without the coupling would make the least direct gap 1.25 eV, as in HSE06. The coupling narrows r²SCAN's least direct gap by 0.52 eV, to 0.54 eV, which the shift makes 0.73 eV. It narrows r²SCAN's band gap by 0.52 eV, and the same change turns the 1.25 eV in HSE06 into 0.73 eV.", "Some polarisation reaches 1 per μm at 0.77 eV, and at 1.57 eV all of them do, a spread of 0.80 eV. By axis, it is first reached at 0.77 eV across c and 1.57 eV along c.", "Up to 8 eV, the mean ε₂, smoothed, has peaks of 10 at 2.7 eV and 8.8 at 3.9 eV.", "Light of 589 nm lies above the direct gap, so the index there is the real part of a complex one, which we haven't tested and which can change fast with the wavelength. The mean index rises by 0.2818 from 656 to 486 nm, for an Abbe number of 8.5, which doesn't count, since the crystal absorbs at or near those wavelengths.", "Sunlight (AM1.5G) offers 58.9 mA/cm² above the band gap of 0.73 eV, of which a film 500 nm thick on a mirror, with no reflection at its front, absorbs 53.3. With only the radiative loss of a perfect absorber with that gap, a film's efficiency would be 22.1%.", "Without the coupling, by the same functional and shift, absorption would reach 1 per μm at 1.28 eV, which is 0.03 eV above its band gap of 1.25 eV; the spread between polarisations would be 0.74 eV; at 589 nm the absorption would be 8.8 per μm and the index 3.47; a film's efficiency would be 31.7%.", "The coupling could be strong enough here to have inverted the bands, which this crystal's symmetry wouldn't show. If it has, this isn't an ordinary insulator's spectrum."]}, "run_times": {"this_property": ["r²SCAN single point, 2 runs (7 atoms): 8 s (75 k-points) and 13 s (243 k-points) on 4 vCPUs (AMD EPYC).", "r²SCAN single point with band energies, 4 runs (7 atoms, 75 k-points): from 9 s (bands at 11 k-points) to 20 s (bands at 50 k-points) on 4 vCPUs (AMD EPYC), summing to 47 s.", "HSE06 single point (7 atoms, 64 k-points): 14 s on 16 vCPUs (AMD EPYC).", "r²SCAN+SOC single point with band energies (7 atoms, 75 k-points, with a search for the band edges over many further k-points): 12 s on 16 vCPUs (AMD EPYC).", "r²SCAN+SOC ground state and band symmetries (7 atoms, 4×4×4 k-mesh): 24 s on 16 vCPUs (AMD EPYC).", "r²SCAN+SOC single point with independent-particle optics (7 atoms, 147 k-points, 9,408-point k-mesh for the optics, 120 empty bands): 19 min on 32 vCPUs (AMD EPYC).", "r²SCAN single point with independent-particle optics (7 atoms, 147 k-points, 9,408-point k-mesh for the optics, 60 empty bands): 4.0 min on 16 vCPUs (AMD EPYC).", "r²SCAN single point with independent-particle optics (7 atoms, 64 k-points, 60 empty bands): 89 s on 4 vCPUs (AMD EPYC).", "Together these used 11 vCPU-hours."]}}